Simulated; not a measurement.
{"formula": "SrFeO2I", "space_group": "C2/m", "property": "band gap", "method": {"name": "HSE06, without phonons or spin–orbit coupling, but for the values that name the coupling", "program": "dft", "known_error": "In our tests on 44 magnetic insulators of 3d metals, HSE06 missed the measured gap, mostly an edge of absorption, by 0.7 eV on average, and was usually too wide."}, "notes": ["Whether the gap is direct is judged in the zone of the magnetic cell, which is twice as large as the crystal's primitive cell and folds its bands.", "Excitations within a partly filled d shell can absorb light far below this gap.", "That is with the moments along c, and is only an estimate, since a magnet's band edges may be other states in the two methods.", "The remaining notes are on the crystal's structure and ground state.", "r²SCAN+U can choose the wrong magnetic order, or give one to a crystal that really has none."], "caution": "The crystal's structure or ground state is in some doubt; see the notes after the results.", "structure": {"cell": {"a": 9.976, "b": 4.073, "c": 11.702, "beta": 100.59}, "sites": [["Sr", "4i", 0.0891, 0, 0.2237], ["Fe", "4i", 0.3614, 0, 0.999], ["O", "4i", 0.1773, 0, 0.0305], ["O", "4i", 0.4814, 0, 0.882], ["I", "4i", 0.1721, 0, 0.6442]], "relaxed_in": "r²SCAN+U (U = 2.5 eV on Fe)", "starting_structure": "a calculated one from the Open Quantum Materials Database"}, "values": {"band_gap_eV": 2.61, "gap_type": "indirect", "least_direct_gap_eV": 2.73, "band_gap_with_spin_orbit_eV": 2.52, "sizes_of_the_largest_moments_within_atomic_spheres_μB": {"Fe": 3.86, "O": 0.13}}, "ground_state": {"method": "r²SCAN+U", "program": "dft", "energy_above_hull_meV_per_atom": 38, "band_gap_eV": 1.94, "band_gap_with_spin_orbit_eV": 1.85, "magnetic_order": "antiferromagnetic"}, "notes_on_the_results": {"notes": ["The gap with spin–orbit coupling is HSE06's, less the 0.09 eV that the coupling takes from the gap in r²SCAN+U on this structure.", "The remaining notes are on the crystal's structure and ground state.", "The crystal's relaxation moved far from the starting structure.", "In its magnetic order, a distortion strains the crystal by up to 0.2% and shifts atoms by up to 0.01 Å, which is averaged out in the structure that is given."]}, "run_times": {"this_property": ["HSE06 single point with band energies (20 atoms, 18 k-points, bands at 6 k-points, spin-polarised): 62 s on 16 vCPUs (Intel Xeon)."]}}